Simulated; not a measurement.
{"formula": "U3O8(OH)2", "space_group": "P-1", "property": "refractive index and optical absorption", "method": {"name": "r²SCAN by independent particles, moved to HSE06's gap, without excitons, local fields, phonons or spin–orbit coupling", "program": "dft", "known_error": "In our tests on 54 crystals with direct gaps over 1.2 eV, it missed the refractive index measured below the gap by 3% on average, while Abbe numbers were about a quarter too high, and absorption near the edge was often only half the measured."}, "notes": ["The onsets share the error of HSE06's gap.", "Coordinates of k are in the reciprocal axes of the conventional cell.", "The remaining notes are on the crystal's structure and ground state.", "Where empty 5f levels set the gap, that in r²SCAN can be far narrower than a hybrid functional's, and we haven't tested it against measurement.", "With spin–orbit coupling a gap in r²SCAN is usually too narrow, so it needn't be nearer the real one than the gap without."], "caution": "Some of these results are doubtful; see the notes after them.", "structure": {"cell": {"a": 5.53, "b": 5.856, "c": 7.463, "alpha": 74.6, "beta": 72.29, "gamma": 73.58}, "sites": [["U", "1a", 0, 0, 0], ["U", "2i", 0.4487, 0.5616, 0.249], ["O", "2i", 0.0994, 0.9324, 0.2277], ["O", "2i", 0.2124, 0.3776, 0.3385], ["O", "2i", 0.3033, 0.6879, 0.9585], ["O", "2i", 0.3048, 0.6795, 0.5474], ["O", "2i", 0.3084, 0.2427, 0.851], ["H", "2i", 0.116, 0.7024, 0.5918]], "relaxed_in": "r²SCAN", "starting_structure": "a calculated one from the Materials Project"}, "values": {"refractive_index_at_long_wavelengths": 1.96, "electronic_permittivity": 3.83, "refractive_index_at_589_nm": 2.01, "refractive_index_at_589_nm_by_polarisation": {"at 25° from b": 1.97, "at 50° from a": 2.01, "at 40° from a": 2.06}, "birefringence_at_long_wavelengths": 0.086, "birefringence_at_589_nm": 0.089, "abbe_number": 25, "onset_of_direct_absorption_at_1_per_μm_eV": 4.25, "onset_above_band_gap_eV": 0.23, "onset_of_direct_absorption_at_10_per_μm_eV": 4.49, "direct_absorption_at_589_nm_per_μm": 0, "efficiency_of_an_ideal_solar_cell_0.5_μm_thick_by_direct_absorption_percent": 0.0}, "ground_state": {"method": "r²SCAN", "program": "dft", "energy_above_hull_meV_per_atom": 0, "magnetic_order": "none"}, "notes_on_the_results": {"notes": ["Every transition is moved up by 1.71 eV, which makes the least direct gap 4.07 eV, as in HSE06. The band gap in HSE06 is 4.03 eV, and without phonons nothing is absorbed between the two.", "The transition across r²SCAN's least direct gap, at the zone-boundary point k = (0.5, 0.5, 0), is forbidden or nearly so: its Kane energy 2|p|²/m is under 0.01 eV. No transition at that point up to 3.0 eV higher has a mean Kane energy of 1 eV.", "Some polarisation reaches 1 per μm at 4.21 eV, and at 4.36 eV all of them do, a spread of 0.14 eV. The first polarisation lies at 25° from c and the last at 33° from a, 80° apart.", "Up to 11 eV, the mean ε₂, smoothed, has peaks of 3.2 at 5.1 eV, 2.8 at 6.2 eV and 3.3 at 8.9 eV.", "With an empty 5f shell, the real absorption can begin far under HSE06's gap. UO₃'s begins about 1 eV under it (Wei et al., Chem. Sci. 16, 6744, 2025), and uranyl salts absorb from 2.5 eV (Skrodzki et al., Sci. Rep. 8, 11629, 2018), though our HSE06 gives UO₂F₂ a gap of 5.0 eV. If p, d or f levels of uranium form a band edge, spin–orbit coupling mixes them, which can brighten a weak or forbidden transition, though not one that parity forbids, and can shrink the spread between polarisations. r²SCAN misplaces the f levels of uranium, so the transitions from or to them are unreliable.", "Spin–orbit coupling, which is left out, narrows the least direct gap by 0.32 eV, and may move the onsets by as much.", "A uranyl group also absorbs light from about 2.5 eV (Skrodzki et al., 2018, Sci. Rep. 8, 11629), by an excitation within the group, which a band gap leaves out.", "The remaining notes are on the crystal's structure and ground state.", "Only estimates put some other structures of this formula higher, so one may still be lower. They rest on stored DFT results in the DFT code's r²SCAN+rVV10, shifted by a fit to the scale of the DFT code's r²SCAN. Only the shift depends on structures that a learned potential relaxed."]}, "run_times": {"this_property": ["HSE06 single point with band energies (15 atoms, 48 k-points, bands at 4 k-points): 2.0 min on 16 vCPUs (AMD EPYC).", "r²SCAN single point with independent-particle optics, 2 runs (15 atoms, 80 k-points): 31 s (1 k-point for the optics, 58 empty bands) and 7.2 min (83 empty bands) on 4 vCPUs (AMD EPYC).", "Together these used 62 vCPU-minutes."]}}